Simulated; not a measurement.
{"formula": "La4ZnAl2", "space_group": "R-3m", "property": "electric field gradients and quadrupole couplings", "method": {"name": "r²SCAN", "program": "dft", "known_error": "In our tests on 74 crystals, 83 quadrupole couplings of various elements lay typically 10% from the measured ones, and within 25% four times in five, though small ones can be far off."}, "notes": ["The gradients are for atoms at rest. Vzz is the tensor's principal value of largest size. A coupling is the size of eQVzz/h, for the isotope's tabulated quadrupole moment Q (Stone, IAEA, INDC(NDS)-0833, 2021). A site's number counts its element's sites in the structure's order."], "caution": "Some of these results are doubtful; see the notes after them.", "structure": {"cell": {"a": 5.341, "c": 25.889}, "sites": [["La", "6c", 0, 0, 0.1267], ["La", "6c", 0, 0, 0.3779], ["Zn", "3a", 0, 0, 0], ["Al", "6c", 0, 0, 0.2517]], "relaxed_in": "r²SCAN", "starting_structure": "a calculated one from the Alexandria database"}, "values": {"sites": {"La1": {"Vzz_1e21_V_per_m2": -5.19, "asymmetry": 0.0, "isotope": "139La", "quadrupole_coupling_size_MHz": 25.8, "highest_NQR_line_MHz": 5.54}, "La2": {"Vzz_1e21_V_per_m2": 3.46, "asymmetry": 0.0, "isotope": "139La", "quadrupole_coupling_size_MHz": 17.2, "highest_NQR_line_MHz": 3.69}, "Zn": {"Vzz_1e21_V_per_m2": -0.43, "asymmetry": 0.0, "isotope": "67Zn", "quadrupole_coupling_size_MHz": 1.28, "highest_NQR_line_MHz": 0.384}, "Al": {"Vzz_1e21_V_per_m2": -0.04, "asymmetry": 0.0, "Vzz_axis": "along c (towards a neighbouring La)", "isotope": "27Al", "quadrupole_coupling_size_MHz": 0.158, "highest_NQR_line_MHz": 0.047}}}, "ground_state": {"method": "r²SCAN", "program": "dft", "energy_above_hull_meV_per_atom": 101, "magnetic_order": "none"}, "notes_on_the_results": {"notes": ["By Löwdin's projections, Al's p orbital along the axis of Vzz holds 0.82 electrons, and the two across it 0.82 each on average. These counts move charge from anions to cations, so they compare only between sites with like neighbours, and to about 0.03 electron. In our tests an imbalance of under 0.2 electron followed the gradient poorly.", "At La1, La2 and Zn, a coarser mesh of k-points may change the gradient by up to a quarter, or by 0.04 × 10²¹ V/m² where it is small."]}, "run_times": {"this_property": ["r²SCAN single point with electric field gradients (7 atoms, 2,048 k-points): 25 s on 16 vCPUs (Intel Xeon).", "r²SCAN single point with electric field gradients (7 atoms, 864 k-points): 48 s on 4 vCPUs (Intel Xeon).", "r²SCAN single point (7 atoms, 500 k-points): 30 s on 4 vCPUs (Intel Xeon).", "Together these used 12 vCPU-minutes."]}}